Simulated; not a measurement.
{"formula": "Hf6IrN", "space_group": "P-1", "property": "electric field gradients and quadrupole couplings", "method": {"name": "r²SCAN", "program": "dft", "known_error": "These runs use's own PAW data, which differ from the ground state's."}, "notes": ["The gradients are for atoms at rest. Vzz is the tensor's principal value of largest size. A coupling is the size of eQVzz/h, for the isotope's tabulated quadrupole moment Q (Stone, IAEA, INDC(NDS)-0833, 2021). A site's number counts its element's sites in the structure's order.", "Spin–orbit coupling is left out, which can move the gradients at and beside Hf and Ir. In our tests it moved some heavy elements' by next to nothing, and Bi's in Bi₂Se₃ by over half."], "caution": "Some of these results are doubtful; see the notes after them.", "structure": {"cell": {"a": 4.997, "b": 5.673, "c": 5.82, "alpha": 97.64, "beta": 113.81, "gamma": 91.26}, "sites": [["Hf", "2i", 0.1051, 0.6319, 0.2434], ["Hf", "2i", 0.2614, 0.1722, 0.5154], ["Hf", "2i", 0.4381, 0.7075, 0.8437], ["Ir", "1a", 0, 0, 0], ["N", "1h", 0.5, 0.5, 0.5]], "relaxed_in": "r²SCAN", "starting_structure": "a calculated one from the Alexandria database"}, "values": {"sites": {"Hf1": {"Vzz_1e21_V_per_m2": -29.6, "asymmetry": 0.55, "isotope": "177Hf", "quadrupole_coupling_size_MHz": 2415, "highest_NQR_line_MHz": 501}, "Hf2": {"Vzz_1e21_V_per_m2": -23.6, "asymmetry": 0.41, "isotope": "177Hf", "quadrupole_coupling_size_MHz": 1922, "highest_NQR_line_MHz": 405}, "Hf3": {"Vzz_1e21_V_per_m2": 8.6, "asymmetry": 0.42, "isotope": "177Hf", "quadrupole_coupling_size_MHz": 700, "highest_NQR_line_MHz": 147}, "Ir": {"Vzz_1e21_V_per_m2": 22.4, "asymmetry": 0.31, "Vzz_axis": "at 19° to its shortest bond (to Hf)", "isotope": "191Ir", "quadrupole_coupling_size_MHz": 442, "highest_NQR_line_MHz": 225}, "N": {"Vzz_1e21_V_per_m2": 1.54, "asymmetry": 0.99, "isotope": "14N", "quadrupole_coupling_size_MHz": 0.761, "highest_NQR_line_MHz": 0.76}}}, "ground_state": {"method": "r²SCAN", "program": "dft", "energy_above_hull_meV_per_atom": 94, "magnetic_order": "none"}, "notes_on_the_results": {"notes": ["By Löwdin's projections in the DFT code, Ir's d orbitals hold 7.91 electrons, and dxy + dx²−y² − (dxz + dyz)/2 − dz² is +0.02, with z along the axis of Vzz. These counts move charge from anions to cations, so they compare only between sites with like neighbours, and to about 0.03 electron. A positive imbalance makes Vzz more positive, but uneven p orbitals, which aren't counted, often outweigh it.", "The gradient at Ir is less sure than the known error says.", "At Hf1, Hf2, Hf3 and N, a coarser mesh of k-points may change the gradient by up to a quarter, or by 0.04 × 10²¹ V/m² where it is small.", "Where the asymmetry is near 1, Vzz's sign and axis say little."]}, "run_times": {"this_property": ["r²SCAN single point with electric field gradients (8 atoms, 3,024 k-points): 1.7 min on 16 vCPUs (Intel Xeon).", "r²SCAN single point with electric field gradients on a coarser k-mesh as a check (8 atoms, 1,452 k-points): 1.9 min on 16 vCPUs (Intel Xeon).", "r²SCAN single point (8 atoms, 640 k-points): 53 s on 16 vCPUs (Intel Xeon).", "Together these used 71 vCPU-minutes."]}}